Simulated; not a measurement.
{"property": "binding energies and charge levels of a defect pair", "host": "wurtzite GaN", "formula": "GaN", "space_group": "P6_3mc", "defect": "Cd on a site of Ga next to Fe on a site of Ga", "symbol": "Cd_Ga–Fe_Ga", "method": "The defects' values and the gaps are calculated by DFT, and not measured. The main ones are the hybrid HSE06's, with r²SCAN's beside them where those were obtained. The program is the DFT code, a plane-wave PAW code, at 420 eV, with one mean-value k-point in each supercell. In every functional the cell is held at r²SCAN's lattice, and the host's sites and the distances between them are r²SCAN's. At each charge r²SCAN relaxed many starts in the small cell (sites, bonds made or broken, spins and random moves), and the best of those in the main cell. HSE06 then relaxed the best few at the charges that might be stable, with further starts where a carrier might settle on one atom. Charged cells have Kumagai and Oba's correction (Phys. Rev. B 89, 195205), by our own code, with the static permittivity. Band edges are the perfect crystal's in the same functional, a hybrid's from a coarse mesh plus r²SCAN's change to a fine one, and they aren't shifted to the measured gap. As a check of the size, r²SCAN's lowest structures were relaxed again in the large cell. There is no spin–orbit coupling, dispersion term or vibrational energy. Each run's spin is collinear and fixed. Open shells with no net spin were tried only on dangling bonds in a covalent crystal, or where some moments had turned over by themselves. Holes on separate anions were mostly tried only with parallel spins, so their net spin is undecided.", "known_error": "Against 60 measured levels of pairs, most of them in Si and none a deep one in an oxide, this method's HSE06 missed by 0.09 eV on average and by at most 0.42, so close levels or spins may be in the wrong order, and 14 of the 60 came out metastable or at or beyond a band's edge. Against 18 measured binding energies HSE06 missed by 0.21 eV on average and by at most 0.74, nearly always binding too strongly. Other functionals' values weren't checked against measurements. Levels in wide-gap oxides and nitrides are probably less sure, since they move with the share of exact exchange. The large cell moved about 95% of r²SCAN's levels and bindings by 0.09 eV or less, though it tends to move a layered host's further. Searching 61 defects again, with three times the random moves, found a lower state in HSE06 for 5 of them, by 0.2 to 0.5 eV, and at 7 of 183 stable charges.", "definitions": "The two parts are nearest neighbours of their kinds of site, and an interstitial lies beside its partner or on an atom beside it. A binding energy is the separate parts' energy less the pair's, so it's positive where they attract. At a fixed charge the parts share it in the cheapest way that their counted states allow, which may leave a hole (h⁺) or an electron (e⁻) to the crystal. At a given Fermi level each has its own stable charge, and electrons come and go at that level. A neutral defect is the lowest of its neutral state and its charged ones with their carriers given to the crystal, at the band's edge or self-trapped. Each charge has the lowest sites, shape and spin that were found for it, so a level may join states on unlike sites. Levels are thermodynamic. Stable charges, structures and unlabelled values are HSE06's. A level at or just beyond an edge is of a localised state, and may lie inside the real gap, above all where HSE06's is too narrow. Another functional's values are for the same charges, from its own valence band, and may lie outside its own gap. They're left out where no such state was obtained in it, or its lowest isn't counted. A state isn't counted if a carrier has over 30% of its weight spread on the far half of the atoms, so shallow, hydrogen-like levels are missing, and such a donor or acceptor shows as charged across the gap. Nor is one in which the host breaks down at an extreme charge, by joining its anions with more holes than the parts bring or by further atoms leaving their sites, though most that have a milder charge's shape do count, as do most pairs with v_O at +2. Such states weren't searched in full. A state's energy is its cell's less the perfect cell's, with its electrons exchanged at the valence band's top and no reservoir for its atoms. Its nearest atoms are in Å from its middle. An atom's moment is the spin in its share of the cell, which can be a neighbour's dangling bond's. A small v is a vacancy.", "notes_with_values_in_HSE06_unless_they_name_another_method": ["Some of these results are doubtful; see the notes after them."], "band_gap_eV": {"HSE06": 3.2, "r2SCAN": 2.35}, "binding_energies": {"at_fixed_charge": [{"reaction": "Cd_Ga(+1) + Fe_Ga(0) → Cd_Ga–Fe_Ga(+1)", "binding_eV": {"HSE06": 0.38, "r2SCAN": 0.69, "r2SCAN_in_the_large_cell": 0.65}}, {"reaction": "Cd_Ga(0) + Fe_Ga(0) → Cd_Ga–Fe_Ga(0)", "binding_eV": {"HSE06": 0.35, "r2SCAN": 0.53, "r2SCAN_in_the_large_cell": 0.53}}, {"reaction": "Cd_Ga(-1) + Fe_Ga(0) → Cd_Ga–Fe_Ga(-1)", "binding_eV": {"HSE06": 0.07, "r2SCAN": 0.08, "r2SCAN_in_the_large_cell": 0.08}}], "by_fermi_level_in_HSE06": [{"fermi_level": "the valence band's top", "reaction": "Cd_Ga(0) + Fe_Ga(0) → Cd_Ga–Fe_Ga(+1) + e⁻", "binding_eV": {"HSE06": 0.39}}, {"fermi_level": "mid-gap", "reaction": "Cd_Ga(-1) + Fe_Ga(0) → Cd_Ga–Fe_Ga(-1)", "binding_eV": {"HSE06": 0.07}}, {"fermi_level": "the conduction band's bottom", "reaction": "Cd_Ga(-1) + Fe_Ga(-1) → Cd_Ga–Fe_Ga(-1) + e⁻", "binding_eV": {"HSE06": -0.37}}], "between_neutral_defects_in_HSE06": {"binding_eV": {"HSE06": 0.35}, "with_their_carriers_in_the_crystal": []}}, "stable_charges_in_HSE06": [1, 0, -1], "charge_transition_levels": [{"transition": "(+1/0)", "above_valence_band_eV": {"HSE06": 0.04, "r2SCAN": 0.04, "r2SCAN_in_the_large_cell": 0.04}, "below_conduction_band_in_HSE06_eV": 3.16}, {"transition": "(0/-1)", "above_valence_band_eV": {"HSE06": 0.75, "r2SCAN": 0.69, "r2SCAN_in_the_large_cell": 0.69}, "below_conduction_band_in_HSE06_eV": 2.45}], "parts_alone": {"Cd_Ga": {"stable_charges_in_HSE06": [0, -1], "charge_transition_levels": [{"transition": "(0/-1)", "above_valence_band_eV": {"HSE06": 0.47, "r2SCAN": 0.24, "r2SCAN_in_the_large_cell": 0.23}, "below_conduction_band_in_HSE06_eV": 2.73}]}, "Fe_Ga": {"stable_charges_in_HSE06": [0, -1], "charge_transition_levels": [{"transition": "(0/-1)", "above_valence_band_eV": {"HSE06": 2.75, "r2SCAN": 2.51, "r2SCAN_in_the_large_cell": 2.51}, "below_conduction_band_in_HSE06_eV": 0.45}]}}, "states": [{"method": "HSE06", "charge": 3, "stable_for_fermi_levels_eV": null, "net_spin_μB": 3, "structure": "One Cd lies on a 4-fold site of Ga, with 4 N at 2.12 to 2.29 Å. One Fe lies on a 4-fold site of Ga, with 4 N at 1.70 to 1.80 Å. Those two atoms are 3.23 Å apart. Its largest moments, in μB, are 2.13 on Fe and 0.53 on N.", "energy_eV": {"HSE06": -5163.94}, "of_which_Kumagai_Oba_correction_eV": 1.64}, {"method": "HSE06", "charge": 2, "stable_for_fermi_levels_eV": null, "net_spin_μB": 4, "structure": "One Fe lies on a 4-fold site of Ga, with 4 N at 1.79 to 1.91 Å. One Cd lies on a 4-fold site of Ga, with 4 N at 2.13 to 2.24 Å. Those two atoms are 3.19 Å apart. Its largest moments, in μB, are 3.25 on Fe, 0.54 on N, 0.14 on N, -0.11 on N and -0.10 on N.", "energy_eV": {"HSE06": -5164.556}, "of_which_Kumagai_Oba_correction_eV": 0.8}, {"method": "HSE06", "charge": 1, "stable_for_fermi_levels_eV": [0.0, 0.04], "net_spin_μB": 3, "structure": "One Fe lies on a 4-fold site of Ga, with 4 N at 1.85 to 1.95 Å. One Cd lies on a 4-fold site of Ga, with 4 N at 2.13 to 2.22 Å. Those two atoms are 3.19 Å apart. Its largest moments, in μB, are 3.74 on Fe, -0.49 on N, -0.15 on N, -0.14 on N and 0.11 on N. With opposed moments it may be a broken-symmetry stand-in, in which case the true spin state and the gaps to other spins may differ.", "energy_eV": {"HSE06": -5164.934}, "of_which_Kumagai_Oba_correction_eV": 0.248, "nearest_atoms": ["Fe 0.78 -0.48 -1.30", "Cd -0.78 0.48 1.30", "N 0.98 -0.61 0.53", "N 2.35 0.46 -1.90", "N 0.76 -2.31 -1.90", "N -0.81 0.45 -1.93", "N -0.83 2.48 0.58", "N -0.83 0.42 3.44", "N -2.61 -0.58 0.59"], "next_state_found": {"method": "HSE06", "higher_by_eV": {"HSE06": 0.01}, "net_spin_μB": 5, "structure": "One Cd lies on a 4-fold site of Ga, with 4 N at 2.12 to 2.27 Å. One Fe lies on a 4-fold site of Ga, with 4 N at 1.84 to 1.96 Å. Those two atoms are 3.19 Å apart. Its largest moments, in μB, are 3.73 on Fe, 0.58 on N, 0.17 on N and 0.16 on N."}}, {"method": "HSE06", "charge": 0, "stable_for_fermi_levels_eV": [0.04, 0.75], "net_spin_μB": 4, "structure": "One Cd lies on a 4-fold site of Ga, with 4 N at 2.15 to 2.24 Å. One Fe lies on a 4-fold site of Ga, with 4 N at 1.84 to 1.95 Å. Those two atoms are 3.20 Å apart. Its largest moments, in μB, are 3.78 on Fe, 0.17 on N, 0.17 on N and -0.15 on N.", "energy_eV": {"HSE06": -5164.899}, "of_which_Kumagai_Oba_correction_eV": 0, "nearest_atoms": ["Cd -1.60 0.02 0.01", "Fe 1.60 -0.02 -0.01", "N 0.23 -1.04 -0.72", "N 3.14 -0.93 -0.65", "N 1.58 0.00 1.94", "N 1.57 1.83 -0.64", "N -1.60 2.04 -0.72", "N -1.60 -0.01 2.17", "N -3.34 -1.02 -0.71"], "next_state_found": {"method": "HSE06", "higher_by_eV": {"HSE06": 0.05}, "net_spin_μB": 4, "structure": "One Cd lies on a 4-fold site of Ga, with 4 N at 2.15 to 2.24 Å. One Fe lies on a 4-fold site of Ga, with 4 N at 1.85 to 1.95 Å. Those two atoms are 3.19 Å apart. Its largest moments, in μB, are 3.79 on Fe, 0.17 on N, 0.17 on N and -0.16 on N."}}, {"method": "HSE06", "charge": -1, "stable_for_fermi_levels_eV": [0.75, 3.2], "net_spin_μB": 5, "structure": "One Cd lies on a 4-fold site of Ga, with 4 N at 2.17 to 2.18 Å. One Fe lies on a 4-fold site of Ga, with 4 N at 1.90 to 1.99 Å. Those two atoms are 3.19 Å apart. Its largest moments, in μB, are 4.11 on Fe, 0.22 on N, 0.15 on N, 0.15 on N and 0.14 on N.", "energy_eV": {"HSE06": -5164.147}, "of_which_Kumagai_Oba_correction_eV": 0.062, "nearest_atoms": ["Cd 0.80 -0.46 1.30", "Fe -0.80 0.46 -1.30", "N -0.99 0.57 0.59", "N -0.78 2.33 -1.94", "N -2.41 -0.48 -1.94", "N 0.84 -0.48 -1.92", "N 2.59 0.56 0.60", "N 0.81 -2.52 0.59", "N 0.80 -0.46 3.48"]}, {"method": "HSE06", "charge": -2, "stable_for_fermi_levels_eV": null, "net_spin_μB": 4, "structure": "One Cd lies on a 4-fold site of Ga, with 4 N at 2.16 to 2.19 Å. One Fe lies on a 4-fold site of Ga, with 4 N at 1.97 to 2.08 Å. Those two atoms are 3.11 Å apart. Its largest moments, in μB, are 3.60 on Fe.", "energy_eV": {"HSE06": -5160.912}, "of_which_Kumagai_Oba_correction_eV": 0.469}], "search": {"charges_tried": [-3, -2, -1, 0, 1, 2, 3, 4, 5], "r2SCAN_relaxations_in_the_small_cell": 477, "r2SCAN_relaxations_in_the_main_cell": 45, "HSE06_relaxations": 35}, "host_crystal": {"lattice": "relaxed in r²SCAN", "primitive_cell_Å": ["3.1830 0.0000 0.0000", "-1.5915 2.7566 0.0000", "0.0000 0.0000 5.1833"], "atoms_Å": ["Ga 0.0000 1.8377 0.0001", "Ga 1.5915 0.9189 2.5917", "N 0.0000 1.8377 1.9530", "N 1.5915 0.9189 4.5447"], "static_permittivity_in_r2SCAN_xx_yy_zz": [9.6, 9.6, 10.6], "supercells": {"small": {"atoms": 72, "nearest_image_Å": 9.9}, "main": {"atoms": 156, "nearest_image_Å": 12.6, "matrix": [[3, -1, 1], [-2, -3, 2], [1, -2, -2]], "k_point": [0.23, 0.27, 0.25]}, "large": {"atoms": 312, "nearest_image_Å": 16.4}}}, "notes_on_the_results": {"notes_with_values_in_HSE06_unless_they_name_another_method": ["Cd_Ga–Fe_Ga(+1) has another spin within 0.1 eV, so its spin is undecided."]}, "run_times": ["search of many r²SCAN relaxations, four at a time, in the small cell, 12 runs (72 atoms): 732 to 2,829 s each on 16 vCPUs (AMD EPYC).", "r²SCAN relaxation, in the main cell, 50 runs: 49 to 322 s each on 8 vCPUs (AMD EPYC, Intel Xeon).", "HSE06 band edges, in the primitive cell (4 atoms): 11 s on 32 vCPUs (AMD EPYC).", "r²SCAN band edges, in the primitive cell, 2 runs (4 atoms): 6 to 9 s each on 32 vCPUs (AMD EPYC).", "HSE06 relaxation, in the main cell, 36 runs: 6 to 32 s each on one H100.", "r²SCAN relaxation, in the large cell: 58 s on 32 vCPUs (AMD EPYC).", "r²SCAN relaxation, in the large cell, 4 runs: 9 to 11 s each on one H100."]}